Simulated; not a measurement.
{"formula": "Er3Ir4Ge13", "space_group": "Pm-3n", "property": "electric field gradients and quadrupole couplings", "method": {"name": "r²SCAN", "program": "our DFT code", "known_error": "These runs use's own PAW data, which differ from the ground state's."}, "notes": ["The gradients are for atoms at rest. Vzz is the tensor's principal value of largest size. A coupling is the size of eQVzz/h, for the isotope's tabulated quadrupole moment Q (Stone, IAEA, INDC(NDS)-0833, 2021). A site's number counts its element's sites in the structure's order.", "Spin–orbit coupling is left out, which can move the gradients at and beside Ir. In our tests it moved some heavy elements' by next to nothing, and Bi's in Bi₂Se₃ by over half.", "In our tests on five metals of lanthanides with 4f in the core, each relaxed in both codes, our DFT code's and VASP's gradients at atoms other than the lanthanide and Pt differed by up to a quarter, and small ones and their asymmetries by more.", "Any hyperfine field from the 4f moments of Er is left out.", "The remaining notes are on the crystal's structure and ground state.", "Er is calculated as trivalent, with its 4f electrons held in the core, so their moment and levels are left out. Its PAW file is pslibrary's, regenerated with an added f projector that was set by agreement with VASP."], "values": {"sites": {"Er": {"Vzz_1e21_V_per_m2": null}, "Ir": {"Vzz_1e21_V_per_m2": 4.83, "asymmetry": 0.0, "Vzz_axis": "along ⟨111⟩", "isotope": "191Ir", "quadrupole_coupling_size_MHz": 95.3, "highest_NQR_line_MHz": 47.6}, "Ge1": {"Vzz_1e21_V_per_m2": 0.0}, "Ge2": {"Vzz_1e21_V_per_m2": 14.5, "asymmetry": 0.69, "isotope": "73Ge", "quadrupole_coupling_size_MHz": 68.9, "highest_NQR_line_MHz": 11.0}}}, "structure": {"cell": {"a": 8.949}, "sites": [["Er", "6c", 0.25, 0, 0.5], ["Ir", "8e", 0.25, 0.25, 0.25], ["Ge", "2a", 0, 0, 0], ["Ge", "24k", 0, 0.1441, 0.3073]], "relaxed_in": "r²SCAN", "starting_structure": "a calculated one from the Materials Project"}, "ground_state": {"method": "r²SCAN", "program": "our DFT code", "energy_above_hull_meV_per_atom": 63, "magnetic_order_without_4f_moments": "none"}, "notes_on_the_results": {"notes": ["In 10²¹ V/m², Vzz comes out as +15.5 (asymmetry 0.00) at Er. That isn't given as a value, since the 4f electrons are frozen as a round shell, which leaves out their own gradient.", "Among the atoms of Ir, Vzz lies along 4 different directions.", "By Löwdin's projections in our DFT code, Ir's d orbitals hold 8.05 electrons, and dxy + dx²−y² − (dxz + dyz)/2 − dz² is +0.09, with z along the axis of Vzz. These counts move charge from anions to cations, so they compare only between sites with like neighbours, and to about 0.03 electron. A positive imbalance makes Vzz more positive, but uneven p orbitals, which aren't counted, often outweigh it.", "The gradient at Ir is less sure than the known error says.", "At Ge2, a coarser mesh of k-points may change the gradient by up to a quarter, or by 0.04 × 10²¹ V/m² where it is small."]}, "run_times": {"this_property": ["Our DFT code, r²SCAN single point with electric field gradients (40 atoms, 128 k-points): 2.8 min on 4 vCPUs (Intel Xeon).", "Our DFT code, r²SCAN single point with electric field gradients on a coarser k-mesh as a check (40 atoms, 5×5×5 k-mesh): 48 s on 4 vCPUs (Intel Xeon).", "Our DFT code, r²SCAN single point (40 atoms, 128 k-points): 81 s on 16 vCPUs (Intel Xeon).", "Together these used 36 vCPU-minutes."]}}